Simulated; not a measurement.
{"formula": "EuCuSb", "space_group": "P6_3/mmc", "property": "magnetic moments under pressure", "method": {"name": "r²SCAN, from cells of slightly less and more volume with the shape and atoms relaxed, at 0 K", "program": "dft", "known_error": "In our tests of r²SCAN on three strongly magnetic metals, the net moment's fall with pressure was within 12% of the measured one in two of them, but three times too small in YFe₂, and in 29 crystals whose d ln m/d ln V was 1 or more, another meta-GGA found no magnetic order in half, and typically differed by a factor of two in the rest."}, "notes": ["The values leave out spin–orbit coupling.", "The remaining notes are on the crystal's structure and ground state.", "r²SCAN puts Eu's filled 4f levels too high, which narrows the gap of a compound of divalent Eu or closes it, and its volume can be 5% too small.", "r²SCAN can choose the wrong magnetic order in a metal."], "caution": "The crystal's structure or ground state is in some doubt; see the notes after the results.", "structure": {"cell": {"a": 4.464, "c": 8.569}, "sites": [["Eu", "2a", 0, 0, 0], ["Cu", "2c", "1/3", "2/3", 0.25], ["Sb", "2d", "1/3", "2/3", 0.75]], "relaxed_in": "r²SCAN", "starting_structure": "a calculated one from the Materials Project"}, "values": {"log_moment_slope_with_log_volume": 0.02, "hydrostatic_bulk_modulus_GPa": 52.7}, "ground_state": {"method": "r²SCAN", "program": "dft", "energy_above_hull_meV_per_atom": 0, "magnetic_order": "ferromagnetic"}, "notes_on_the_results": {"notes": ["With 2% less and more volume (steps of 0.02 in ln V), and the shape and atoms relaxed, in the same magnetic order, the pressure changes by +1.09 and −1.01 GPa, which is a bulk modulus of 52.7 GPa. Each 1% of volume changes a by 0.19% and c by 0.62%.", "The integral of the spin density's size, which is 2.40 μB per atom, changes by −0.04% when squeezed and by +0.04% when stretched, so d ln m/d ln V is 0.02. The net moment doesn't change.", "The remaining notes are on the crystal's structure and ground state.", "Spin–orbit coupling takes the ground state's density of states at the Fermi level from 0.26 to 0.55 per eV per atom. So large a change may come from a sharp peak, and is then unreliable."]}, "run_times": {"this_property": ["r²SCAN relaxation in a fixed cell, 7 runs (6 atoms, 726 k-points, spin-polarised, 1 step): 10 to 18 s each on 16 vCPUs (AMD EPYC), summing to 85 s."]}}